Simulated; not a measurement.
{"formula": "C14H14F3NO2", "space_group": "P-1", "property": "spin–orbit splittings at the band edges", "method": {"name": "r²SCAN with spin–orbit coupling", "program": "dft", "known_error": "In our tests on 11 semiconductors with no atom heavier than tellurium, r²SCAN's split-off energies were typically 5% under the measured ones (in Carrier and Wei, arXiv:cond-mat/0403409), while its gaps are usually too narrow, and its spin splittings have had only one test against measurement (Sakano et al., arXiv:1205.3005)."}, "notes": ["The bands, and so the gap, were made self-consistent with spin–orbit coupling, with no atom moved.", "The crystal has an inversion, which with time reversal keeps every level twofold, so no band's spins are split.", "Coordinates of k are in the reciprocal axes of the conventional cell.", "The remaining notes are on the crystal's structure and ground state.", "In a crystal of molecules, the gap in r²SCAN+rVV10 was typically 35 to 45% narrower than by G₀W₀ in our tests."], "values": {"r²SCAN_gap_without_the_coupling_eV": 4.54, "r²SCAN_gap_with_the_coupling_eV": 4.54, "valence_top_at": "zone-boundary point k = (0.5, −0.5, 0)", "conduction_bottom_at": "zone-boundary point k = (0.5, −0.5, 0)", "valence_spin_splitting_meV": 0, "valence_spin_splitting_coefficient_α_eV_Å": 0, "conduction_spin_splitting_meV": 0, "conduction_spin_splitting_coefficient_α_eV_Å": 0}, "structure": {"cell": {"a": 6.326, "b": 7.562, "c": 13.859, "alpha": 95.72, "beta": 93.47, "gamma": 112.64}, "sites": [["C", "2i", 0.007, 0.206, 0.1817], ["C", "2i", 0.0598, 0.3338, 0.099], ["C", "2i", 0.0819, 0.762, 0.5571], ["C", "2i", 0.0768, 0.0072, 0.8601], ["C", "2i", 0.0975, 0.1473, 0.7835], ["C", "2i", 0.1172, 0.8176, 0.465], ["C", "2i", 0.1876, 0.628, 0.7031], ["C", "2i", 0.2298, 0.6922, 0.6038], ["C", "2i", 0.2991, 0.8034, 0.4177], ["C", "2i", 0.3425, 0.0852, 0.8749], ["C", "2i", 0.3554, 0.2583, 0.8208], ["C", "2i", 0.3939, 0.9361, 0.8114], ["C", "2i", 0.4121, 0.6787, 0.5566], ["C", "2i", 0.446, 0.7333, 0.4638], ["H", "2i", -0.014, 0.226, 0.7889], ["H", "2i", -0.011, 0.0317, 0.9218], ["H", "2i", 0.0021, 0.8734, 0.4303], ["H", "2i", 0.0169, 0.5129, 0.6995], ["H", "2i", 0.0618, 0.2292, 0.4068], ["H", "2i", 0.0706, 0.0722, 0.7096], ["H", "2i", 0.2904, 0.199, 0.2401], ["H", "2i", 0.3147, 0.5722, 0.7275], ["H", "2i", 0.3278, 0.8506, 0.3465], ["H", "2i", 0.3853, 0.3856, 0.8728], ["H", "2i", 0.4345, 0.1161, 0.9477], ["H", "2i", 0.4101, 0.2769, 0.5717], ["H", "2i", 0.4796, 0.2984, 0.7673], ["H", "2i", 0.4715, 0.3746, 0.4076], ["O", "2i", 0.1976, 0.2777, 0.2508], ["O", "2i", 0.4129, 0.048, 0.2084], ["N", "2i", 0.196, 0.7842, 0.7766], ["F", "2i", 0.1054, 0.5192, 0.1314], ["F", "2i", 0.1197, 0.7267, 0.9712], ["F", "2i", 0.2429, 0.3285, 0.0562]], "relaxed_in": "r²SCAN+rVV10", "starting_structure": "a measured one from the Crystallography Open Database"}, "ground_state": {"method": "r²SCAN+rVV10", "program": "dft", "energy_above_hull_meV_per_atom": 247, "magnetic_order": "none"}, "notes_on_the_results": {"notes": ["Without the coupling, neither edge is a threefold level that lies clear of the other bands, so no split-off energy is given.", "The remaining notes are on the crystal's structure and ground state.", "Its volume ends 6% smaller than in the measured structure from which it began. The calculation leaves out thermal and zero-point expansion."]}, "run_times": {"this_property": ["r²SCAN single point, 2 runs (68 atoms): 10 s (18 k-points) and 13 s (72 k-points) on 16 vCPUs.", "r²SCAN single point with band energies, 3 runs (68 atoms, 18 k-points): from 26 s (bands at 80 k-points) to 38 s (bands at 60 k-points) on 16 vCPUs (Intel Xeon), summing to 1.7 min.", "r²SCAN+SOC single point with band energies (68 atoms, 18 k-points, with a search for the band edges over many further k-points): 66 s on 16 vCPUs (Intel Xeon).", "Together these used 51 vCPU-minutes."]}}